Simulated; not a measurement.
{"material": "amorphous SiO₂/largely crystalline HfO₂ with an oxide layer of 75% Ge and 25% Ti", "family": "dipole layers between amorphous silica and largely crystalline hafnia", "design": {"dopant": "Ge", "codopant": "Ti", "share": 25}, "added_cations_1e14_per_cm2": {"Ge": 5.44, "Ti": 1.81}, "method": "Learned potentials made this structure. NEP89 quenched the two films, and PET-MAD relaxed them, and then, with every mass set to 25 u, melted the middle of the stack at 5000 K, held it at 3200 K for 4.5 ps, cooled it to 1400 K in 9 ps and then to 100 K, and relaxed it. r²SCAN at 500 eV (PAW, Γ point, dipole correction) then relaxed it for up to 12 steps, towards 0.12 eV/Å. Atoms tagged 0 stayed where the potentials put them, and those tagged 2 moved as one body. The undoped stacks' and crystalline oxides' values were calculated beforehand in the DFT code, with the same PAW files. A threshold shift is the vacuum step of a blank, which is the same stack with a layer of HfO₂, less this stack's.", "check_against_measurements": "This method missed its check: for six elements, differences between mean shifts were 0.32 V off, where 0.25 was allowed and predicting no change gives 0.44. That supports a large change's direction, and not its size. The other quantities are unchecked. No measured shift was compared for Ge. Measured with Ti alone, in other stacks: about +0.25 V for 1 nm of its oxide (Maeng et al., Applied Physics Letters 96, 082905, 2010).", "limits": "There is no silicon channel, gate metal or fixed charge, and the layer was put at the interface by hand. The potentials have no explicit long-range electrostatics. PET-MAD's energies favour large dipoles more than r²SCAN's do, so it probably exaggerates differences between layers. The slab's free faces can set its gap. The melt's height is fixed by an assumed volume for each oxide, which the added thickness mostly repeats.", "note": "This is one small glass. Its step scatters from glass to glass by 0.6 to 1.2 V, depending on the layer, so only the mean of many is a prediction. A state's shares are as the DFT code divides it among the atoms, and another division would give other shares.", "zero_of_the_shifts": "The blank only adds HfO₂ to HfO₂, which should shift nothing, yet its vacuum step lies 0.26 ± 0.05 V from that of the stack with no layer, for an unknown cause. So the zero of these shifts is unsure by about that much, and those from the blank were mostly more negative than the measured ones. This layer's mean shift is negative from the blank and positive from the stack with no layer, so the calculation doesn't show which way it moves a threshold.", "threshold_shift_of_all_cells_V": {"mean": -0.03, "standard_error": 0.064, "cells": 124, "mean_from_the_stack_with_no_layer": 0.237}, "r2SCAN": {"vacuum_step_hafnia_less_silica_eV": -1.61, "slab_gap_eV": 3.018, "highest_filled_state_shares": {"O": 0.93, "Si": 0.0, "Hf": 0.06, "Ge": 0.0, "Ti": 0.0}, "lowest_empty_state_shares": {"O": 0.2, "Si": 0.0, "Hf": 0.04, "Ge": 0.0, "Ti": 0.75}, "threshold_shift_V": -0.23, "largest_force_left_eV_per_angstrom": 0.099, "dopants": {"Ge": {"effective_coordination_number": 3.97, "oxygen_bond_angstrom": 1.764, "share_of_its_oxygens_on_Si": 0.38, "share_of_its_oxygens_on_Hf": 0.43}, "Ti": {"effective_coordination_number": 4.66, "oxygen_bond_angstrom": 1.912, "share_of_its_oxygens_on_Si": 0.18, "share_of_its_oxygens_on_Hf": 0.91}}, "Si_O_Si_bridges": 42, "oxygens_on_one_Si": 12, "O_O_bonds": 0}, "structure_from_the_learned_potentials": {"cell_angstrom": [10.5, 10.5, 29.0], "elements": "O Si O Si O O Si Si O Si O Si O O O O Si O O O O Si Si O O O Si O O O O O Si O O O O Si O O O O Si O O Si Si Si O O O Si O O Si O O O O O O Si Si O O O O O Si Si Si Si O Hf O O Hf O O O Hf Hf O O O Hf O Hf O Hf O O Hf O O O O Hf O O O O O Hf Hf O O Hf Hf O O Hf Hf O Hf O O Hf O O O O O O O O Hf O Hf O Hf O O O O O O Hf O O O Hf Hf Hf O O O O O Ge O O Ge O Ti Ge O O O Ge O O Ge O Ti Ge O O", "tags": "001110000111110001010111100110010101011101101011111100110110000000000011112222222112121111212222121111112121222222222121111222211122121211112111111111111111111111111111", "positions_angstrom": [[10.264, 2.8, 5.323], [2.263, 7.018, 6.867], [3.876, 5.606, 12.367], [5.716, 1.534, 17.392], [4.124, 7.773, 10.431], [3.798, 2.827, 8.112], [10.419, 5.594, 7.362], [8.931, 3.667, 5.831], [3.517, 6.931, 5.864], [5.266, 8.264, 11.468], [5.506, 1.773, 9.796], [4.114, 2.623, 9.717], [7.902, 4.692, 11.845], [5.71, 9.693, 10.804], [2.628, 7.058, 8.448], [5.298, 7.05, 7.688], [6.586, 6.3, 8.28], [10.073, 3.816, 13.378], [7.691, 7.498, 8.345], [8.844, 6.609, 10.514], [1.378, 5.684, 6.684], [8.958, 1.296, 10.722], [5.291, 0.71, 14.458], [9.151, 2.61, 9.818], [10.391, 0.479, 10.683], [4.754, 1.205, 6.171], [3.985, 2.627, 6.508], [7.746, 0.475, 10.03], [2.639, 10.333, 12.468], [5.816, 10.239, 8.141], [1.142, 0.468, 5.953], [4.608, 8.407, 12.951], [9.658, 3.0, 8.393], [4.719, 1.327, 13.054], [2.437, 2.69, 5.959], [1.751, 3.997, 11.66], [10.167, 6.987, 8.139], [7.425, 6.006, 11.029], [3.97, 4.166, 10.22], [6.702, 10.413, 14.207], [7.506, 3.908, 5.045], [1.575, 8.722, 10.453], [6.169, 0.276, 9.671], [3.308, 9.922, 7.263], [8.603, 2.002, 12.147], [5.055, 7.336, 6.101], [0.422, 9.686, 9.818], [9.064, 7.495, 9.187], [6.523, 5.595, 9.736], [7.127, 0.743, 17.559], [9.51, 8.938, 9.652], [2.944, 4.972, 11.194], [1.452, 8.335, 6.359], [1.031, 9.946, 8.359], [2.596, 7.54, 9.978], [3.208, 1.8, 10.835], [5.306, 8.948, 5.877], [2.063, 6.191, 10.651], [6.526, 7.222, 11.689], [5.923, 6.235, 5.235], [10.247, 4.506, 8.545], [1.723, 9.815, 6.938], [6.281, 4.722, 5.806], [6.855, 5.044, 7.296], [4.933, 3.802, 5.878], [8.547, 2.899, 7.214], [9.44, 5.187, 6.141], [0.447, 2.175, 7.808], [0.943, 2.064, 6.238], [4.836, 10.209, 6.835], [3.18, 1.365, 12.414], [8.569, 3.521, 12.79], [0.47, 7.694, 20.044], [2.346, 1.106, 19.77], [0.591, 6.306, 23.891], [0.586, 8.748, 23.953], [9.34, 2.36, 23.53], [2.336, 6.356, 21.933], [4.086, 6.305, 23.89], [2.338, 1.108, 21.949], [2.336, 7.602, 23.522], [2.277, 6.57, 19.845], [5.585, 1.834, 15.711], [9.337, 9.08, 22.14], [2.248, 8.026, 18.484], [5.839, 2.36, 23.53], [5.654, 2.969, 18.258], [7.612, 9.446, 18.529], [7.438, 7.722, 20.153], [0.568, 9.132, 18.484], [5.834, 6.36, 21.932], [9.115, 8.036, 18.364], [0.59, 4.943, 22.415], [2.337, 3.826, 22.133], [7.588, 8.748, 23.955], [0.588, 3.505, 23.949], [7.818, 10.429, 20.239], [9.337, 7.604, 23.523], [9.564, 9.259, 13.937], [3.951, 8.05, 16.651], [0.53, 5.172, 20.215], [3.824, 10.337, 20.241], [5.187, 6.052, 14.796], [0.825, 3.863, 18.571], [4.088, 10.195, 22.431], [9.967, 6.696, 14.889], [9.34, 6.356, 21.936], [9.286, 6.572, 19.901], [7.589, 10.196, 22.433], [5.839, 3.831, 22.136], [7.589, 1.063, 23.908], [2.338, 2.358, 23.531], [0.588, 10.195, 22.432], [9.341, 3.826, 22.131], [7.591, 4.942, 22.412], [0.591, 1.061, 23.907], [4.086, 8.746, 23.951], [9.428, 1.246, 19.938], [4.089, 1.06, 23.906], [7.681, 3.241, 16.633], [7.833, 5.046, 20.267], [7.865, 8.68, 16.158], [9.363, 5.445, 18.075], [5.839, 9.084, 22.143], [7.591, 3.505, 23.946], [5.838, 1.112, 21.949], [5.837, 7.602, 23.522], [1.938, 8.218, 14.138], [8.972, 6.934, 16.555], [8.573, 2.735, 18.944], [4.087, 4.942, 22.414], [2.337, 9.081, 22.14], [3.876, 5.001, 20.253], [9.339, 1.107, 21.95], [0.585, 10.394, 20.277], [7.586, 6.308, 23.886], [4.547, 4.846, 16.875], [7.46, 4.35, 18.383], [0.629, 2.417, 19.924], [5.919, 8.451, 18.188], [4.087, 3.503, 23.947], [6.21, 4.034, 15.304], [5.3, 6.737, 16.772], [3.915, 9.218, 18.354], [2.788, 2.836, 18.681], [10.491, 2.85, 17.064], [4.557, 0.54, 17.76], [2.06, 10.476, 18.158], [8.978, 0.906, 15.48], [3.274, 9.259, 13.682], [9.516, 0.21, 18.162], [7.252, 5.789, 16.475], [8.24, 9.928, 14.928], [0.211, 8.517, 16.501], [8.948, 1.891, 16.985], [1.306, 3.695, 13.308], [2.302, 5.26, 18.252], [4.215, 7.638, 19.965], [2.092, 4.864, 14.406], [5.844, 6.988, 20.111], [4.621, 3.623, 14.219], [5.848, 5.788, 18.753], [0.304, 8.259, 14.752], [7.534, 3.555, 14.015], [4.004, 4.239, 18.572], [3.826, 5.141, 14.037], [2.136, 2.144, 13.417], [4.081, 10.212, 14.935]]}, "structure_after_r2SCAN": {"cell_angstrom": [10.5, 10.5, 29.0], "elements": "O Si O Si O O Si Si O Si O Si O O O O Si O O O O Si Si O O O Si O O O O O Si O O O O Si O O O O Si O O Si Si Si O O O Si O O Si O O O O O O Si Si O O O O O Si Si Si Si O Hf O O Hf O O O Hf Hf O O O Hf O Hf O Hf O O Hf O O O O Hf O O O O O Hf Hf O O Hf Hf O O Hf Hf O Hf O O Hf O O O O O O O O Hf O Hf O Hf O O O O O O Hf O O O Hf Hf Hf O O O O O Ge O O Ge O Ti Ge O O O Ge O O Ge O Ti Ge O O", "tags": "001110000111110001010111100110010101011101101011111100110110000000000011112222222112121111212222121111112121222222222121111222211122121211112111111111111111111111111111", "positions_angstrom": [[10.264, 2.8, 5.323], [2.263, 7.018, 6.867], [3.723, 5.467, 12.407], [5.43, 1.094, 17.406], [4.102, 7.675, 10.41], [3.798, 2.827, 8.112], [10.419, 5.594, 7.362], [8.931, 3.667, 5.831], [3.517, 6.931, 5.864], [5.197, 8.195, 11.471], [5.447, 1.706, 9.837], [4.046, 2.533, 9.726], [7.829, 4.667, 11.892], [5.658, 9.622, 10.805], [2.628, 7.058, 8.448], [5.298, 7.05, 7.688], [6.586, 6.3, 8.28], [9.954, 3.659, 13.381], [7.691, 7.498, 8.345], [8.803, 6.582, 10.525], [1.378, 5.684, 6.684], [8.913, 1.255, 10.694], [5.069, 0.36, 14.484], [9.13, 2.574, 9.802], [10.358, 0.454, 10.677], [4.754, 1.205, 6.171], [3.985, 2.627, 6.508], [7.709, 0.421, 10.011], [2.426, 10.158, 12.466], [5.816, 10.239, 8.141], [1.142, 0.468, 5.953], [4.433, 8.28, 12.908], [9.658, 3.0, 8.393], [4.554, 1.02, 13.083], [2.437, 2.69, 5.959], [1.595, 3.92, 11.62], [10.167, 6.987, 8.139], [7.384, 5.98, 11.049], [3.871, 4.054, 10.27], [6.476, 10.047, 14.256], [7.506, 3.908, 5.045], [1.556, 8.674, 10.432], [6.13, 0.223, 9.689], [3.308, 9.922, 7.263], [8.471, 1.941, 12.102], [5.055, 7.336, 6.101], [0.414, 9.664, 9.814], [9.057, 7.468, 9.198], [6.501, 5.596, 9.735], [6.848, 0.31, 17.572], [9.507, 8.907, 9.665], [2.82, 4.876, 11.193], [1.452, 8.335, 6.359], [1.031, 9.946, 8.359], [2.565, 7.48, 9.98], [3.135, 1.646, 10.818], [5.306, 8.948, 5.877], [2.004, 6.133, 10.635], [6.47, 7.178, 11.724], [5.923, 6.235, 5.235], [10.247, 4.506, 8.545], [1.723, 9.815, 6.938], [6.281, 4.722, 5.806], [6.855, 5.044, 7.296], [4.933, 3.802, 5.878], [8.547, 2.899, 7.214], [9.44, 5.187, 6.141], [0.447, 2.175, 7.808], [0.943, 2.064, 6.238], [4.836, 10.209, 6.835], [3.048, 1.164, 12.387], [8.443, 3.432, 12.794], [0.159, 7.164, 20.101], [2.042, 0.604, 19.841], [0.268, 5.723, 23.95], [0.263, 8.164, 24.012], [9.018, 1.776, 23.589], [2.014, 5.772, 21.991], [3.764, 5.722, 23.948], [2.015, 0.524, 22.007], [2.014, 7.018, 23.58], [1.987, 6.082, 19.921], [5.33, 1.47, 15.74], [9.014, 8.497, 22.198], [1.971, 7.588, 18.621], [5.517, 1.776, 23.589], [5.375, 2.504, 18.297], [7.318, 9.0, 18.523], [7.107, 7.188, 20.189], [0.279, 8.65, 18.561], [5.512, 5.776, 21.991], [8.82, 7.583, 18.417], [0.267, 4.359, 22.473], [2.015, 3.242, 22.192], [7.266, 8.165, 24.014], [0.266, 2.921, 24.008], [7.516, 9.902, 20.274], [9.015, 7.02, 23.582], [9.344, 8.885, 13.995], [3.597, 7.565, 16.726], [0.239, 4.646, 20.278], [3.512, 9.817, 20.295], [4.998, 5.76, 14.869], [0.597, 3.36, 18.673], [3.765, 9.611, 22.49], [9.743, 6.317, 14.922], [9.018, 5.772, 21.995], [8.961, 6.087, 19.963], [7.266, 9.612, 22.492], [5.517, 3.247, 22.194], [7.267, 0.479, 23.966], [2.016, 1.774, 23.59], [0.265, 9.611, 22.49], [9.019, 3.242, 22.19], [7.269, 4.359, 22.471], [0.269, 0.477, 23.966], [3.763, 8.163, 24.01], [9.114, 0.742, 20.002], [3.767, 0.477, 23.965], [7.441, 2.823, 16.668], [7.511, 4.526, 20.337], [7.652, 8.281, 16.198], [9.048, 5.005, 18.143], [5.516, 8.501, 22.202], [7.269, 2.921, 24.004], [5.516, 0.528, 22.007], [5.515, 7.019, 23.58], [1.694, 7.975, 14.109], [8.726, 6.505, 16.593], [8.26, 2.239, 19.01], [3.765, 4.358, 22.473], [2.014, 8.497, 22.199], [3.595, 4.486, 20.316], [9.016, 0.523, 22.009], [0.271, 9.873, 20.341], [7.264, 5.724, 23.944], [4.294, 4.392, 16.89], [7.182, 3.867, 18.442], [0.329, 1.894, 19.989], [5.637, 8.016, 18.156], [3.765, 2.92, 24.006], [6.04, 3.703, 15.328], [5.013, 6.322, 16.844], [3.639, 8.768, 18.395], [2.518, 2.366, 18.793], [10.228, 2.41, 17.159], [4.275, 0.092, 17.778], [1.757, 10.021, 18.216], [8.741, 0.506, 15.53], [3.03, 9.026, 13.644], [9.233, -0.241, 18.212], [6.988, 5.388, 16.535], [8.006, 9.533, 14.969], [-0.014, 8.068, 16.562], [8.691, 1.459, 17.049], [1.173, 3.529, 13.252], [2.038, 4.807, 18.308], [3.951, 7.127, 20.014], [1.968, 4.633, 14.399], [5.539, 6.41, 20.216], [4.513, 3.362, 14.133], [5.536, 5.28, 18.812], [0.083, 7.88, 14.8], [7.416, 3.416, 14.03], [3.74, 3.785, 18.595], [3.694, 4.878, 14.029], [2.006, 1.99, 13.345], [3.833, 9.893, 14.957]]}, "run_times": ["melt and quench of 2 cells with the learned potential PET-MAD, 64 runs (168 atoms): 2,478 to 6,967 s each on 4 vCPUs (AMD EPYC, Intel Xeon).", "r²SCAN relaxation, 127 runs (168 atoms): 91 to 1,007 s each on 16 vCPUs (AMD EPYC, Intel Xeon).", "HSE06 single point, 4 runs (168 atoms): 656 to 1,028 s each on 16 vCPUs (AMD EPYC, Intel Xeon)."]}